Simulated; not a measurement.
{"formula": "BaCaAs2", "space_group": "P-6m2", "property": "infrared spectrum", "method": {"name": "r²SCAN+rVV10, from the harmonic vibrations at Γ and the Born charges, with the response to a field in r²SCAN", "program": "dft", "known_error": "In our tests of r²SCAN on 200 measured infrared and Raman lines of 41 crystals, half of the frequencies were within 1.6% and nine in ten within 7%, soft ones worst, but no intensity was compared with a measurement."}, "notes": ["Only a few kinds of bond are examined in naming a mode's motion, so it may also stretch others.", "The lines are at their harmonic, transverse frequencies. Stability away from Γ wasn't calculated. Intensities are areas, averaged over directions and for a mole of the formula as it's written. A relative one has the largest as 100, and is null where symmetry forbids the line. Brackets give the direction of the field that is absorbed. Only the main shares of the kinetic energy are given."], "caution": "Some of these results are doubtful; see the notes after them.", "structure": {"cell": {"a": 4.751, "c": 6.362}, "sites": [["Ba", "1a", 0, 0, 0], ["Ca", "1d", "1/3", "2/3", 0.5], ["As", "2i", "2/3", "1/3", 0.3019]], "relaxed_in": "r²SCAN+rVV10", "starting_structure": "a calculated one from the Open Quantum Materials Database"}, "values": {"infrared_active_lines": 4, "strongest_line_cm-1": null}, "ground_state": {"method": "r²SCAN+rVV10", "program": "dft", "energy_above_hull_meV_per_atom": 2, "magnetic_order": "none"}, "notes_on_the_results": {"notes": ["In r²SCAN+rVV10 the gap is only 0.19 eV, under the 0.3 eV that we ask of an infrared spectrum. So the spectrum's numbers are only as calculated, and none but the number of lines counts as a value.", "By symmetry, the optical modes are A1′ + E″, seen in Raman spectra alone; 2A2″, seen in infrared spectra alone; and 2E′, seen in both Raman and infrared spectra.", "The Born charges, as means over directions and each element's atoms, are 2.59 for Ba, 1.75 for Ca and −2.17 for As. A line's dipole needn't follow from the mean Born charges, since their principal values run from 2.18 to 3.41 for Ba and from 1.14 to 2.06 for Ca.", "The remaining notes are on the crystal's structure and ground state.", "In r²SCAN+rVV10, a gap as narrow as this crystal's is often half the real one, or less."]}, "run_times": {"this_property": ["r²SCAN+rVV10 finite-difference Γ-point phonons with their ground state (4 atoms, 384 k-points): 29 s on 16 vCPUs (AMD EPYC).", "r²SCAN DFPT permittivity and Born charges with their ground state (4 atoms, 384 k-points, 968-point k-mesh for the density and further k-points of its own for the field's response): 56 s on 4 vCPUs (AMD EPYC).", "Together these used 11 vCPU-minutes."]}}